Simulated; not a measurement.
{"formula": "BaBiO2Br", "space_group": "Cmcm", "property": "electric field gradients and quadrupole couplings", "method": {"name": "r²SCAN", "program": "dft", "known_error": "In our tests on 74 crystals, 83 quadrupole couplings of various elements lay typically 10% from the measured ones, and within 25% four times in five, though small ones can be far off."}, "notes": ["The gradients are for atoms at rest. Vzz is the tensor's principal value of largest size. A coupling is the size of eQVzz/h, for the isotope's tabulated quadrupole moment Q (Stone, IAEA, INDC(NDS)-0833, 2021, and for Bi arXiv:2503.19488). The gradients are calculated with harder PAW data than usual, which can change the gradients at elements other than Bi by about a tenth.", "Spin–orbit coupling is left out, which can move the gradients at and beside Bi. In our tests it moved some heavy elements' by next to nothing, and Bi's in Bi₂Se₃ by over half.", "The remaining notes are on the crystal's structure and ground state.", "With spin–orbit coupling a gap in r²SCAN is usually too narrow, so it needn't be nearer the real one than the gap without."], "values": {"sites": {"Ba": {"Vzz_1e21_V_per_m2": 3.9, "asymmetry": 0.76, "isotope": "137Ba", "quadrupole_coupling_size_MHz": 22.3, "highest_NQR_line_MHz": 12.2}, "Bi": {"Vzz_1e21_V_per_m2": -37.5, "asymmetry": 0.41, "Vzz_axis": "along b", "isotope": "209Bi", "quadrupole_coupling_size_MHz": 383, "highest_NQR_line_MHz": 62.9}, "O": {"Vzz_1e21_V_per_m2": 5.89, "asymmetry": 0.78, "isotope": "17O", "quadrupole_coupling_size_MHz": 3.65, "highest_NQR_line_MHz": 1.0}, "Br": {"Vzz_1e21_V_per_m2": -0.54, "asymmetry": 0.24, "isotope": "79Br", "quadrupole_coupling_size_MHz": 4.04, "highest_NQR_line_MHz": 2.04}}}, "structure": {"cell": {"a": 5.997, "b": 13.485, "c": 5.777}, "sites": [["Ba", "4c", 0, 0.1115, 0.25], ["Bi", "4c", 0, 0.4272, 0.25], ["O", "8e", 0.276, 0, 0], ["Br", "4c", 0, 0.7532, 0.25]], "relaxed_in": "r²SCAN", "starting_structure": "a calculated one from the Materials Project"}, "ground_state": {"method": "r²SCAN", "program": "dft", "energy_above_hull_meV_per_atom": 0, "magnetic_order": "none"}, "notes_on_the_results": {"notes": ["By Löwdin's projections, Bi's p orbital along the axis of Vzz holds 0.75 electrons, and the two across it 0.53 each on average. These counts move charge from anions to cations, so they compare only between sites with like neighbours, and to about 0.03 electron. In our tests such counts followed large changes of a gradient, but not always those of about 10%.", "The remaining notes are on the crystal's structure and ground state.", "Without spin–orbit coupling, a wide gap in r²SCAN of an oxide of Bi is typically within about 10% of the measured edge of absorption."]}, "run_times": {"this_property": ["r²SCAN single point with electric field gradients (10 atoms, 160 k-points, 800 eV cutoff): 70 s on 4 vCPUs (Intel Xeon).", "r²SCAN single point (10 atoms, 160 k-points): 25 s on 4 vCPUs (Intel Xeon).", "Together these used 6.3 vCPU-minutes."]}}